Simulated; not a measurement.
{"formula": "Sr2MnO3Cl", "space_group": "P4/nmm", "property": "relaxed structure and formation energy", "method": {"name": "r²SCAN", "program": "dft", "known_error": "On oxides and halides in our tests, it missed measured formation enthalpies by 0.07 eV per atom and volumes by 1% on average. Its competing phases and elements may have used any of our builds. Put on one zero, their energies agreed within 0.13 meV per atom in nine of ten, but about one magnetic run in fifty ended in another state."}, "notes": ["A learned potential took the relaxation's first steps, and DFT finished it. No distortion of lower symmetry was looked for, except any that an order of spins or orbitals brings, so the crystal may be unstable against one.", "The hull is built from a list of measured and predicted phases of these elements, in the same method. Most of those were relaxed by a learned potential and then loosely by DFT, which in a few left the potential's cell as it was.", "In our tests the cohesive energies of 22 transition metals missed by 0.4 eV per atom on average, and a compound carries its elements' errors in proportion.", "The states at the Fermi level are averaged over about 0.1 eV.", "A label such as Sr1 counts that element's sites, in the structure's order.", "Our list of phases has no other structure of this formula, so none was compared.", "Without a U, r²SCAN can turn an insulating oxide or halide with moments into a metal.", "r²SCAN can give a metal moments that are too large, or that the real one lacks, and can choose the wrong order."], "caution": "Some of these results are doubtful; see the notes after them.", "structure": {"origin_choice": 2, "cell": {"a": 3.872, "c": 14.663}, "sites": [["Sr", "2c", 0.25, 0.25, 0.0922], ["Sr", "2c", 0.25, 0.25, 0.3409], ["Mn", "2c", 0.25, 0.25, 0.7908], ["O", "2c", 0.25, 0.25, 0.9252], ["O", "4f", 0.75, 0.25, 0.2284], ["Cl", "2c", 0.25, 0.25, 0.5769]], "relaxed_in": "r²SCAN", "before_relaxation": {"source": "a measured one from the Crystallography Open Database", "space_group": "P4/nmm", "origin_choice": 2, "cell": {"a": 3.845, "c": 14.771}, "sites": [["Sr", "2c", 0.25, 0.25, 0.0913], ["Sr", "2c", 0.25, 0.25, 0.344], ["Mn", "2c", 0.25, 0.25, 0.7874], ["O", "2c", 0.25, 0.25, 0.9241], ["O", "4f", 0.75, 0.25, 0.2311], ["Cl", "2c", 0.25, 0.25, 0.5748]]}}, "values": {"formation_energy_eV_per_atom": -2.745, "energy_above_hull_meV_per_atom": 8, "cohesive_energy_eV_per_atom": 5.12, "band_gap_eV": 0.0, "states_at_fermi_level_per_eV_per_atom": 0.14, "unenhanced_sommerfeld_coefficient_mJ_per_K2_per_mol_of_atoms": 0.34, "density_g_per_cm3": 4.74, "volume_Å3_per_atom": 15.7, "magnetic_order": "ferromagnetic", "kind_of_order_is_decided_in_this_method": false, "net_moment_μB_per_formula_unit": 4.0, "dimensions_of_bonding": 3, "is_polar": false, "nearest_neighbours_Å": {"Mn–O": 1.96, "Sr–O": 2.45, "Sr–Cl": 2.99}, "neighbours": {"Sr1": "9 O (1 at 2.45, 4 at 2.75 and 4 at 2.78 Å)", "Sr2": "4 O at 2.54 Å, 5 Cl (4 at 2.99 and 1 at 3.46 Å) and 4 Mn at 3.35 Å", "Mn": "5 O (4 at 1.96 and 1 at 1.97 Å) and 1 Cl at 3.14 Å [MnO₅ square pyramid]", "O1": "1 Mn at 1.97 Å and 5 Sr (1 at 2.45 and 4 at 2.75 Å)", "O2": "2 Mn at 1.96 Å (163° apart) and 4 Sr (2 at 2.54 and 2 at 2.78 Å)", "Cl": "5 Sr (4 at 2.99 and 1 at 3.46 Å) and 1 Mn at 3.14 Å"}, "shortest_distances_of_other_pairs_Å": {"Sr–Mn": 3.23, "Sr–Sr": 3.65, "Mn–Mn": 3.87}, "lowest_mixture_of_other_formulas": [{"formula": "Sr2Mn2O5", "space_group": "Pbam", "share_of_atoms": 0.429, "formation_energy_eV_per_atom": -2.637, "structure_is_from": "the Materials Project"}, {"formula": "Sr4Mn2O7", "space_group": "P2_1/c", "share_of_atoms": 0.309, "formation_energy_eV_per_atom": -2.765, "structure_is_by_analogy": true}, {"formula": "Sr4OCl6", "space_group": "P6_3mc", "share_of_atoms": 0.262, "formation_energy_eV_per_atom": -2.928, "structure_is_from": "the Materials Project"}], "energy_above_that_mixture_meV_per_atom": 8}, "measured": ["Measured at an unlisted temperature: a = 3.845 Å and c = 14.771 Å (Knee et al., Chemistry of Materials 14, 4249, 2002; COD 4002519). The relaxed volume is 0.7% larger. In the measured cell, the relaxed fractional coordinates put every atom within 0.05 Å of its measured place.", "The measured magnetic order is antiferromagnetic, by magnetic susceptibility (Knee and Weller, MRS Proceedings, 2002).", "The measured direction of the moments is along c (quoted by Knee et al., Physical Review B, 2003).", "A real order can be non-collinear, or repeat over a longer distance than any of the few arrangements that are calculated.", "Measured: volume 15.54 Å³/atom (diffraction)."], "notes_on_the_results": {"notes": ["Through its 9 O, Sr1 shares faces with 5 Sr and 4 Mn, edges with 4 Sr, and corners with 8 Sr and 1 Mn. Through its 4 O and 5 Cl, Sr2 shares faces with 5 Sr and 4 Mn, edges with 4 Sr, and corners with 8 Sr and 1 Mn. Through its 5 O and 1 Cl, Mn shares faces with 8 Sr, and corners with 2 Sr and 4 Mn (Mn–O–Mn 163°).", "The strongest bonds, judged by their lengths, form a three-dimensional network, which would be layers without the Sr–Cl bonds of 3.46 Å or more.", "The formation energy is relative to fcc Sr (ferromagnetic in r²SCAN, unlike the real metal; the moments lower that metal by about 8 meV per Sr atom), antiferromagnetic δ-Mn (lower in r²SCAN than its usual form), O₂ molecules and Cl₂ molecules.", "The relaxed crystal is itself among the listed phases, one from the Materials Project, and the Materials Project or the COD lists a sample in its space group.", "The magnetic order is undecided, since the lowest states are too close to rank with confidence.", "The Mn ions lie on a symmetry axis and, by a rough count from the net moment, may have their d level partly filled, and no run started from a Jahn–Teller distortion that alternates from ion to ion. So r²SCAN could have missed a gap that needs such a distortion, or an order of the orbitals or charges.", "It has no gap, as the valence and conduction bands overlap, by at least 0.55 eV."]}, "run_times": {"relaxation_and_ground_state": ["r²SCAN single point, 3 runs (14 atoms, spin-polarised): from 10 s (36 k-points) to 27 s (144 k-points, light settings) on 4 vCPUs (Intel Xeon), summing to 55 s.", "r²SCAN single point, 6 runs (spin-polarised, light settings): from 9 s (28 atoms, 72 k-points) to 46 s (56 atoms, 72 k-points) on 16 vCPUs, summing to 1.7 min.", "r²SCAN relaxation, 5 runs (spin-polarised): from 21 s (14 atoms, 196 k-points, 8 steps) to 43 s (28 atoms, 196 k-points, 2 steps) on 16 vCPUs (Intel Xeon), summing to 2.6 min.", "r²SCAN single point with band energies, 4 runs (14 atoms, 392 k-points, spin-polarised): from 14 s (bands at 6 k-points) to 55 s (bands at 123 k-points) on 16 vCPUs, summing to 1.7 min.", "Together these used 99 vCPU-minutes."]}}